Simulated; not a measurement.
{"formula": "NiRhP", "space_group": "P4/nmm", "property": "core-level shift in X-ray photoemission", "of": {"line": "Ni 2p", "reference": "NiAl, in space group 221"}, "method": {"name": "r²SCAN without spin–orbit coupling, with a core electron lifted to the Fermi level on one atom in a supercell of 48 atoms, and the valence electrons relaxed (ΔSCF). Our own script subtracts the reference crystal's result", "program": "VASP 6.6.1", "known_error": "In our tests on 43 lines of metals it missed the measured shifts by 0.3 eV on average, and Pd's and Pt's in intermetallics were about 0.6 too high."}, "notes": ["A positive shift is a higher binding energy than the reference's. The initial-state part is from the level's depth in the ground state, and the screening part is positive where the hole is screened less well than in the reference. Satellites, vibrations and surfaces are left out.", "The level's depth is from the crystal's own cell, and the screening part from two runs of the supercell with the same settings, with the hole and without. There the hole's atom is a species of its own, and the others may have softer PAW files.", "The reference was calculated at its measured structure."], "values": {"binding_energy_from_the_fermi_level_eV": 853.15, "binding_energy_shift_eV": 0.35, "initial_state_part_eV": 0.3, "screening_part_eV": 0.05, "counted_from": "the Fermi level", "reference_counted_from": "the Fermi level"}, "structure": {"origin_choice": 2, "cell": {"a": 3.491, "c": 5.833}, "sites": [["Ni", "2a", 0.75, 0.25, 0], ["Rh", "2c", 0.25, 0.25, 0.3682], ["P", "2c", 0.25, 0.25, 0.753]], "relaxed_in": "r²SCAN", "starting_structure": "a calculated one from the Materials Project"}, "ground_state": {"method": "r²SCAN", "program": "our DFT code", "energy_above_hull_meV_per_atom": 0, "magnetic_order": "none"}, "run_times": {"this_property": ["VASP, r²SCAN ground state with its core levels, 2 runs: 33 s (2 atoms, 8,788 k-points) and 89 s (6 atoms, 1,210 k-points) on 16 vCPUs.", "VASP, r²SCAN ΔSCF core-level binding energy from a ground state and a core-hole run, 2 runs: 3.7 min (32 atoms, 4×4×4 k-mesh) and 14 min (48 atoms, 75 k-points) on 16 vCPUs (AMD EPYC).", "Together these used 5.3 vCPU-hours.", "Its runs, timed or not, include those on its reference."]}}